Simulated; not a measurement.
{"formula": "Sr4CoRe2O12", "space_group": "R-3m", "property": "electronic permittivity and Born charges", "method": {"name": "HSE06 perturbation theory, with the ions held, on the structure from r²SCAN+U (U = 2.3 eV on Co), in its magnetic order and averaged over that order's domains", "program": "dft", "known_error": "In our tests of HSE06 on 15 magnetic insulators, beside four in which it gave no value or didn't finish, the electronic permittivity was typically 6% from the measured one, and no crystal's mean error was much over 10%, except in two compounds of Eu, whose values were 20 and 51% too high."}, "notes": ["The indices and the reflectance, at normal incidence, hold well below the gap and above the vibrations, and the polarisability is by Clausius and Mossotti's relation. A single permittivity is a mean over directions, and the single index and the reflectance follow from the mean electronic permittivity. The principal indices are listed lowest first, and the birefringence is their spread.", "Tensors have x along a and y in the plane of a and b, and a Born tensor is that of the atom at its site's listed position, with a row for each direction of the field. An element's sites are numbered in the structure's order.", "The values leave out spin–orbit coupling.", "The remaining notes are on the crystal's structure and ground state.", "In our tests on oxides, the gap in r²SCAN with a U missed measured ones by 0.5 eV on average, and was about as often too wide as too narrow.", "r²SCAN+U can choose the wrong magnetic order, or give one to a crystal that really has none."], "caution": "Some of these results are doubtful; see the notes after them.", "values": {"electronic_permittivity": 4.67, "refractive_index": 2.16, "principal_refractive_indices": [2.143, 2.17, 2.17], "birefringence": 0.027, "reflectance_below_the_gap": 0.135, "electronic_polarisability_Å3_per_formula_unit": 31.2, "electronic_permittivity_tensor": [[4.71, 0, 0], [0, 4.71, 0], [0, 0, 4.59]], "born_charges_e": [{"site": "Sr1", "mean": 2.95, "tensor": [[2.92, 0, 0], [0, 2.92, 0], [0, 0, 3.02]]}, {"site": "Sr2", "mean": 2.54, "tensor": [[2.67, 0, 0], [0, 2.67, 0], [0, 0, 2.29]]}, {"site": "Co", "mean": 2.54, "tensor": [[2.62, 0, 0], [0, 2.62, 0], [0, 0, 2.39]]}, {"site": "Re", "mean": 7.71, "tensor": [[7.91, 0, 0], [0, 7.91, 0], [0, 0, 7.3]]}, {"site": "O1", "mean": -2.5, "tensor": [[-3.04, 0.8, -1.05], [0.8, -2.11, 0.61], [-0.92, 0.53, -2.35]]}, {"site": "O2", "mean": -2.32, "tensor": [[-2.78, 0.73, -0.68], [0.73, -1.94, 0.39], [-1.2, 0.69, -2.25]]}]}, "structure": {"cell": {"a": 5.54, "c": 26.85}, "sites": [["Sr", "6c", 0, 0, 0.1326], ["Sr", "6c", 0, 0, 0.2918], ["Co", "3a", 0, 0, 0], ["Re", "6c", 0, 0, 0.4209], ["O", "18h", 0.1584, 0.8416, 0.623], ["O", "18h", 0.1623, 0.8377, 0.4564]], "relaxed_in": "r²SCAN+U (U = 2.3 eV on Co)", "starting_structure": "a calculated one from the Open Quantum Materials Database"}, "ground_state": {"method": "r²SCAN+U", "program": "dft", "energy_above_hull_meV_per_atom": 0, "magnetic_order": "antiferromagnetic"}, "notes_on_the_results": {"notes": ["Where the gap without exact exchange is narrow or closed, as it is here, HSE06's electronic permittivity can be far off.", "The structure's stability wasn't tested in HSE06. In r²SCAN+U a vibration at Γ is imaginary, at 106i cm⁻¹."]}, "run_times": {"this_property": ["HSE06 single point (38 atoms, 12 k-points, spin-polarised): 6.8 min on 16 vCPUs (Intel Xeon).", "HSE06 DFPT permittivity and Born charges with their ground state (38 atoms, 12 k-points, further k-points of its own for the field's response, spin-polarised): 12 min on 32 vCPUs (Intel Xeon).", "Together these used 8.2 vCPU-hours."]}}